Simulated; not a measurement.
{"material": "amorphous Ti₆₆Ga₃₄ oxide", "family": "optical oxide films and glasses", "design": {"base": "Ti", "second": "Ga", "second_percent": 34, "third": null, "third_percent": 0, "fourth": null, "fourth_percent": 0}, "nominal_atomic_percent": {"Ga": 12.01, "O": 64.66, "Ti": 23.32}, "method": "The learned potential PET-MAD-S 1.6 cooled 6 melts of about 100 atoms (starting temperature 3000 to 3500 K) at 65 to 76 K/ps, with its pressure corrected to DFT's, to 45% of their starting temperature, and then to 300 K in a few ps. r²SCAN+rVV10 then relaxed each glass's atoms and volume at 0 K. Springs kept the hot anions from pairing. So fast a quench leaves more disorder than a real glass has, and the composition may really crystallise or unmix. VASP then calculated the cells in r²SCAN+rVV10 at one k-point, without spin. A cell counts as relaxed if no force is over 0.15 eV/Å. A learned potential proposes how the ions follow a strain or a field, and directions in which it slides are pinned. That can leave one cell's modulus a fifth too high. The moduli are Voigt's averages, an upper bound. Neighbours are counted within 1.32 times the cation's usual distance to its three nearest anions, and their means are over the cations. The mean bond length averages each kind of bond's median. The formation energy is from the elements' crystals and molecules, whose runs had their own cutoff and k-meshes, with no correction. The electrons' responses are plain r²SCAN's. The spectrum is of independent electrons on a finer mesh, with the empty bands raised by HSE06's shift. Tauc's line is fitted where α is 30,000 to 200,000 per cm, and no gap is given where it ends well below the cells' lowest transitions. The index is at 633 nm, from ε∞ in a finite field, with that spectrum's dispersion.", "check_against_measurements": {"summary": "Against measurements on dense films and bulk glasses of oxides and oxynitrides, this method's mean error, and its root-mean-square error in a change, were: density 1% low and 5% (45 cases); Young's modulus 18% low and 21% (29 cases); index 1% high and 3% (34 cases); dielectric constant κ 3% low and 37% (76 cases); Tauc gap 13% low and 23% (31 cases, and 1 with no value). Over amorphous materials of all sorts, they were 1% high and 2% for 50 bond lengths, and 1% high and 13% for 53 coordination numbers. No formation energy or thermal conductivity was compared.", "properties": {"density": {"bar": "met", "least_change_taken_as_resolved": "12%"}, "Young's modulus": {"bar": "missed, with an error in a change of 21% (23% among films), against a bar of 11% and 64% for predicting no change", "least_change_taken_as_resolved": "26%"}, "refractive index": {"bar": "missed, with an error in a change of 4.1% among films, against a bar of 3.5% and 19% for predicting no change", "least_change_taken_as_resolved": "7%"}, "dielectric constant κ": {"bar": "missed, with an error in a change of 37% (45% among films), against a bar of 15% and 90% for predicting no change", "least_change_taken_as_resolved": "57%"}, "Tauc gap": {"bar": "missed, with an error in a change of 23%, against a bar of 9% and 39% for predicting no change", "least_change_taken_as_resolved": "26%"}, "mean bond length": {"bar": "missed, with an error in a change of 2.7% among films, against a bar of 2% and 22% for predicting no change", "least_change_taken_as_resolved": "4%"}, "mean coordination number": {"bar": "missed, with an error in a change of 13% (15% among films), against a bar of 10% and 69% for predicting no change", "least_change_taken_as_resolved": "17%"}}}, "density_g_per_cm3": {"mean": 4.321, "standard_error": 0.026, "cells": 6}, "youngs_modulus_gpa": {"mean": 119.239, "standard_error": 3.887, "cells": 6}, "refractive_index": {"mean": 2.228, "standard_error": 0.014, "cells": 4}, "static_dielectric_constant": {"mean": 23.021, "standard_error": 1.625, "cells": 4}, "tauc_gap_ev": {"mean": 4.147, "standard_error": 0.016, "cells": 4}, "mean_coordination": {"mean": 5.313, "standard_error": 0.056, "cells": 6}, "mean_bond_length_angstrom": {"mean": 1.929, "standard_error": 0.003, "cells": 6}, "formation_energy_ev_per_atom": {"mean": -2.894, "standard_error": 0.004, "cells": 6}, "reuss_lower_bound_on_youngs_modulus_gpa": 109.985, "neighbours": {"Ga": {"O": {"number": 4.833, "median_distance_angstrom": 1.904}}, "O": {"Ga": {"number": 0.902, "median_distance_angstrom": 1.904}, "Ti": {"number": 2.003, "median_distance_angstrom": 1.941}}, "Ti": {"O": {"number": 5.561, "median_distance_angstrom": 1.941}}}, "spectrum": {"note": "Near and below the gap it includes the defect states that so fast a quench leaves.", "photon_energy_ev": [3.1, 3.6, 4.1, 4.6, 5.1, 5.6, 6.1, 6.6, 7.1], "epsilon_2": [0.0, 0.0, 0.012, 0.796, 3.068, 5.057, 5.702, 5.489, 5.292]}, "notes_on_the_results": {"remarks": ["HSE06's highest filled and lowest empty levels at Γ, which may be a defect's, lie 4.34, 4.09, 4.33, 4.17 eV apart in the cells. It puts the six levels on each side of the gap 1.22 eV further apart, on average, than r²SCAN does.", "Tauc's line is fitted to the cells' mean r²SCAN spectrum of independent electrons, raised by that much, where α is 30,000 to 200,000 cm⁻¹. α first reaches 10,000 cm⁻¹ at 4.35 eV and 100,000 cm⁻¹ at 4.75 eV.", "The cells' own indices are 2.222, 2.268, 2.203, 2.216, and those cells' mean density is 4.297 g/cm³."]}, "run_times": ["melt and quench on the learned potential PET-MAD-S 1.6 (with VASP's single points, to correct its pressure), 6 runs (99 to 102 atoms): 6,420 to 7,849 s each on 4 vCPUs (AMD EPYC).", "r²SCAN+rVV10 relaxation in VASP, 6 runs (99 to 102 atoms): 521 to 1,984 s each on 16 vCPUs (AMD EPYC, Intel Xeon).", "r²SCAN response to a field in VASP, 4 runs (99 to 102 atoms): 1,082 to 2,338 s each on 16 vCPUs (AMD EPYC, Intel Xeon).", "r²SCAN+rVV10 force constants in VASP, 4 runs (99 to 102 atoms): 1,449 to 1,934 s each on 16 vCPUs (AMD EPYC).", "r²SCAN+rVV10 elastic constants in VASP, 6 runs (99 to 102 atoms): 1,575 to 4,226 s each on 16 vCPUs (AMD EPYC).", "HSE06 levels in VASP, 4 runs (99 to 102 atoms): 199 to 233 s each on 16 vCPUs (AMD EPYC, Intel Xeon).", "r²SCAN optical spectrum in VASP, 4 runs (99 to 102 atoms): 656 to 1,085 s each on 16 vCPUs (AMD EPYC, Intel Xeon)."]}